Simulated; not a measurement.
{"formula": "GdH2Br", "space_group": "R-3m", "property": "relaxed structure and formation energy", "method": {"name": "r²SCAN+rVV10", "program": "dft", "known_error": "On layered crystals in our tests, it missed measured formation enthalpies by 0.08 eV per atom and volumes by 1.9% on average. Its competing phases and elements may have used any of our builds. Put on one zero, their energies agreed within 0.13 meV per atom in nine of ten, but about one magnetic run in fifty ended in another state."}, "notes": ["A learned potential took the relaxation's first steps, and DFT finished it. No distortion of lower symmetry was looked for, except any that an order of spins or orbitals brings, so the crystal may be unstable against one.", "The hull is built from a list of measured and predicted phases of these elements, in the same method. Most of those were relaxed by a learned potential and then loosely by DFT, which in a few left the potential's cell as it was.", "The formation energy leaves out zero-point energy, which matters with so much hydrogen.", "A label such as H1 counts that element's sites, in the structure's order.", "Our list of phases has no other structure of this formula, so none was compared.", "Its gap is called direct or indirect in the zone of the magnetic cell, which is twice as large as the crystal's primitive cell and folds its bands.", "The gap in r²SCAN+rVV10 is typically 20 to 30% too narrow, by our tests.", "r²SCAN+rVV10 can choose the wrong magnetic order, or give one to a crystal that really has none."], "values": {"formation_energy_eV_per_atom": -1.236, "energy_above_hull_meV_per_atom": 0, "cohesive_energy_eV_per_atom": 3.85, "band_gap_eV": 1.87, "gap_is_direct": false, "least_direct_gap_eV": 2.15, "density_g_per_cm3": 6.19, "volume_Å3_per_atom": 16.05, "magnetic_order": "antiferromagnetic", "kind_of_order_is_decided_in_this_method": true, "net_moment_μB_per_formula_unit": 0.0, "dimensions_of_bonding": 2, "is_polar": false, "nearest_neighbours_Å": {"Gd–H": 2.2, "Gd–Br": 2.93}, "neighbours": {"Gd": "7 H (3 at 2.20, 1 at 2.25 and 3 at 2.40 Å) and 3 Br at 2.93 Å", "H1": "4 Gd (1 at 2.25 and 3 at 2.40 Å)", "H2": "3 Gd at 2.20 Å", "Br": "3 Gd at 2.93 Å"}, "shortest_distances_of_other_pairs_Å": {"Gd–Gd": 3.79}, "lowest_mixture_of_other_formulas": [{"formula": "GdH3", "space_group": "P-3c1", "share_of_atoms": 0.5, "formation_energy_eV_per_atom": -0.698, "structure_is_from": "the Materials Project"}, {"formula": "GdHBr2", "space_group": "P6_3/mmc", "share_of_atoms": 0.5, "formation_energy_eV_per_atom": -1.738, "structure_is_by_analogy": true}], "energy_above_that_mixture_meV_per_atom": -18}, "measured": ["Measured on GdBrH2 (phase not stated): band gap 2.66 eV."], "structure": {"cell": {"a": 3.791, "c": 30.956}, "sites": [["Gd", "6c", 0, 0, 0.1143], ["H", "6c", 0, 0, 0.187], ["H", "6c", 0, 0, 0.4543], ["Br", "6c", 0, 0, 0.282]], "relaxed_in": "r²SCAN+rVV10", "before_relaxation": {"source": "a calculated one, made by putting other elements into a structure from the Materials Project or the Crystallography Open Database and relaxing it with the learned potential PET-OMat", "space_group": "R-3m", "cell": {"a": 3.83, "c": 31.75}, "sites": [["Gd", "6c", 0, 0, 0.1153], ["H", "6c", 0, 0, 0.187], ["H", "6c", 0, 0, 0.4551], ["Br", "6c", 0, 0, 0.2795]]}}, "notes_on_the_results": {"notes": ["Through its 7 H and 3 Br, Gd shares faces with 6 Gd, and edges with 3 Gd.", "The strongest bonds, judged by their lengths, form layers, and the shortest contact between those is Br–Br at 3.86 Å.", "The formation energy is relative to ferromagnetic hcp Gd, H₂ molecules and solid Br₂.", "The relaxed crystal is itself among the listed phases, one built by analogy with a form of TbH₂Br."]}, "run_times": {"relaxation_and_ground_state": ["r²SCAN+rVV10 single point, 12 runs (spin-polarised): from 5 s (16 atoms, 32 k-points, light settings) to 28 s (32 atoms, 32 k-points, light settings) on 4 vCPUs, summing to 1.9 min.", "r²SCAN+rVV10 relaxation, 2 runs (8 atoms, spin-polarised): 11 s (100 k-points, 7 steps) and 21 s (432 k-points, 2 steps) on 4 vCPUs (Intel Xeon).", "r²SCAN+rVV10 relaxation, 2 runs (spin-polarised, 2 steps): 10 s (8 atoms, 392 k-points) and 23 s (16 atoms, 196 k-points) on 16 vCPUs.", "r²SCAN+rVV10 single point with band energies (16 atoms, 196 k-points, bands at 84 k-points, spin-polarised): 3 s on one H100 GPU.", "r²SCAN+rVV10 single point with band energies (16 atoms, 196 k-points, bands at 20 k-points, spin-polarised): 63 s on 4 vCPUs (Intel Xeon Platinum 8259CL).", "r²SCAN+rVV10 single point with band energies (16 atoms, 196 k-points, bands at 10 k-points, spin-polarised): 15 s on 16 vCPUs (Intel Xeon).", "Together these used 27 vCPU-minutes and 3 s of an H100."]}}